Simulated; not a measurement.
{"formula": "BaMgH3F", "space_group": "Cmcm", "property": "Bader charges", "method": {"name": "r²SCAN, with Bader's analysis of the density", "program": "our DFT code", "known_error": "In our tests on over 100 crystals, our DFT code's and VASP's mean charges of an element differed by 0.01 e in the median, and by about 0.3 e at most, in perchlorates, where our DFT code's match a calculation with all the electrons."}, "notes": ["A Bader charge is not an oxidation state: in a salt it's usually smaller, and in an alloy it also counts how the atoms share the space.", "Our own script averages the atoms' charges, and gives any maximum of the density on a bond between two like atoms of a non-metal or metalloid to those atoms.", "The remaining notes are on the crystal's structure and ground state.", "The gap in r²SCAN is typically 20 to 30% too narrow, by our tests."], "values": {"mean_charges_e": {"Ba": 1.52, "Mg": 1.7, "H": -0.76, "F": -0.93}, "mean_basin_volumes_Å3": {"Ba": 25.1, "Mg": 5.3, "H": 11.7, "F": 15.1}}, "structure": {"cell": {"a": 4.163, "b": 13.703, "c": 5.647}, "sites": [["Ba", "4c", 0, 0.3636, 0.25], ["Mg", "4c", 0, 0.096, 0.25], ["H", "4a", 0, 0, 0], ["H", "8f", 0, 0.1899, 0.0093], ["F", "4c", 0, 0.5831, 0.25]], "relaxed_in": "r²SCAN", "starting_structure": "a calculated one, made by putting other elements into a structure from the Materials Project or the Crystallography Open Database and relaxing it with the learned potential PET-OMat"}, "ground_state": {"method": "r²SCAN", "program": "our DFT code", "energy_above_hull_meV_per_atom": 24, "magnetic_order": "none"}, "run_times": {"this_property": ["Our DFT code, r²SCAN single point with Bader charges (12 atoms, 240 k-points): 12 s on 4 vCPUs (Intel Xeon)."]}}